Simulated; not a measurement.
{"formula": "NaNpF4", "space_group": "I4_1/amd", "property": "relaxed structure and formation energy", "method": {"name": "r²SCAN", "program": "dft", "known_error": "On compounds of Pa to Cm in our tests, with or without rVV10, it missed over 50 measured formation enthalpies by 0.07 to 0.08 eV per atom and 147 volumes by 2.2% on average."}, "notes": ["A learned potential took the relaxation's first steps, and DFT finished it. No distortion of lower symmetry was looked for, except any that an order of spins or orbitals brings, so the crystal may be unstable against one.", "In our tests the cohesive energies of Th to Cm missed by up to 1 eV per atom.", "The formation energy is relative to bcc Na, α-Np and F₂ molecules.", "A partly filled 5f shell has several states in r²SCAN, and a calculation can end in one that is up to 0.1 eV per atom above the lowest, with another gap and another ranking of the magnetic orders.", "The moments on neptunium are the spins alone, without the orbital moment, which opposes the spin and is usually as large or larger. The real moments on neptunium, and their order, may be quite different, or they may vanish.", "Neptunium has no stable isotope, so this crystal is radioactive.", "r²SCAN can choose the wrong magnetic order, or give one to a crystal that really has none."], "values": {"formation_energy_eV_per_atom": -3.768, "cohesive_energy_eV_per_atom": 5.26, "band_gap_eV": 1.97, "gap_is_direct": true, "least_direct_gap_eV": 1.97, "density_g_per_cm3": 6.33, "volume_Å3_per_atom": 14.68, "magnetic_order": "antiferromagnetic", "kind_of_order_is_decided_in_this_method": true, "net_moment_μB_per_formula_unit": 0.0, "dimensions_of_bonding": 3, "is_polar": false, "nearest_neighbours_Å": {"Np–F": 2.4, "Na–F": 2.45}, "neighbours": {"Na": "8 F at 2.45 Å [NaF₈ cube]", "Np": "8 F at 2.40 Å [NpF₈ cube]", "F": "2 Np at 2.40 Å and 2 Na at 2.45 Å"}, "shortest_distances_of_other_pairs_Å": {"Na–Np": 3.95, "Na–Na": 3.97, "Np–Np": 3.97}}, "structure": {"origin_choice": 2, "cell": {"a": 5.585, "c": 11.296}, "sites": [["Na", "4a", 0, 0.75, 0.125], ["Np", "4b", 0, 0.25, 0.375], ["F", "16f", 0.2584, 0, 0]], "relaxed_in": "r²SCAN", "before_relaxation": {"source": "a calculated one from the Alexandria database", "space_group": "I4_1/amd", "origin_choice": 2, "cell": {"a": 5.638, "c": 11.361}, "sites": [["Na", "4a", 0, 0.75, 0.125], ["Np", "4b", 0, 0.25, 0.375], ["F", "16f", 0.2623, 0, 0]]}}, "notes_on_the_results": {"notes": ["Through its 8 F, Na shares edges with 4 Na and 8 Np. Through its 8 F, Np shares edges with 8 Na and 4 Np.", "No energy above the hull was calculated in this method.", "The band gap is direct, at the zone-boundary point k = (0.5, 0.5, 0). The conduction bands are as low at a point near k = (0.49, 0, 0), to within 0.01 eV. r²SCAN puts the filled 5f levels of neptunium too high and the empty ones too low, so the real gap may be much wider than r²SCAN's, as it was by 1.5 to 2 eV in our tests of three dioxides. Here k is in the reciprocal axes of the conventional cell.", "The gap can differ in other magnetic orders that lie close in energy.", "The ground state has less symmetry than the structure that is given, so an edge may lie at only some of the k-points that this structure makes equivalent.", "The f electrons can settle in several states here, and a plain start needn't reach the lowest. So after a first relaxation and search of the magnetic orders, the DFT code searched for it, on coarse settings and with no symmetry imposed. The r²SCAN structure and order were then found again, starting from that search's orbitals, which have less symmetry than the structure that is given, as the final ones may. A lower state may still exist, as in a larger cell. Each search of the orbitals was also tried with a negligible U, of 10⁻⁶ eV, which can change where it ends. The crystal isn't compared with competing phases, since their orbitals weren't searched in that way. Even so, it lies at least about 23 meV per atom above another structure of this formula, one built by analogy with a form of NaPuF₄. The ground state wasn't run with spin–orbit coupling."]}, "run_times": {"relaxation_and_ground_state": ["The learned potential PET-OMat, first guess at the structure, which DFT may not use (12 atoms): 9 s on 4 vCPUs (Intel Xeon).", "r²SCAN single point, 20 runs (spin-polarised): from 8 s (12 atoms, 75 k-points, light settings) to 4.2 min (12 atoms, 147 k-points) on 4 vCPUs, summing to 21 min.", "r²SCAN single point, 3 runs (24 atoms, 32 k-points, spin-polarised, light settings): 6 to 9 s each on 16 vCPUs, summing to 24 s.", "r²SCAN relaxation, 4 runs (12 atoms, spin-polarised): from 68 s (75 k-points, 6 steps) to 8.3 min (245 k-points, 3 steps) on 4 vCPUs (Intel Xeon), summing to 18 min.", "r²SCAN search for the lowest filling of the orbitals, 6 runs (12 atoms, 16 k-points, spin-polarised, light settings): 39 s to 2.4 min each on 4 vCPUs (Intel Xeon), summing to 8.2 min.", "r²SCAN single point with band energies, 2 runs (12 atoms, 245 k-points, spin-polarised): 91 s (bands at 54 k-points) and 1.8 min (bands at 65 k-points) on 4 vCPUs (Intel Xeon).", "Together these used 3.5 vCPU-hours."]}}